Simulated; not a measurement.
{"formula": "Ba2AlIrO6", "space_group": "Fm-3m", "property": "magnetocrystalline anisotropy and orbital moments", "method": {"name": "r²SCAN with spin–orbit coupling, by second variation with a local stand-in for r²SCAN's exchange–correlation kernel in the spins' response", "program": "dft", "known_error": "On 20 ferromagnetic metals in our tests, given their measured structures and orders, it had the measured easy direction for 15 and the anisotropy constant within a factor of two for 10, but another order can reverse its sign."}, "notes": ["These values belong to the calculated collinear order, which may well not be the real one, and another order would have others.", "The finest k-mesh has 343 points, with 78 empty bands and a smearing of 0.1 eV.", "By its cubic symmetry the crystal has no anisotropy of second order.", "The remaining notes are on the crystal's structure and ground state.", "Without a U, r²SCAN can turn an insulating oxide or halide with moments into a metal.", "The magnetic orders were compared without spin–orbit coupling, which is strong on Ir, and can change which is lowest.", "r²SCAN can give a metal moments that are too large, or that the real one lacks, and can choose the wrong order."], "caution": "The crystal's structure or ground state is in some doubt; see the notes after the results.", "values": {"anisotropy_constant_MJ_per_m3": null}, "structure": {"cell": {"a": 7.903}, "sites": [["Ba", "8c", 0.25, 0.25, 0.25], ["Al", "4a", 0, 0, 0], ["Ir", "4b", 0.5, 0.5, 0.5], ["O", "24e", 0.247, 0, 0]], "relaxed_in": "r²SCAN", "starting_structure": "a calculated one from the Alexandria database"}, "ground_state": {"method": "r²SCAN", "program": "dft", "energy_above_hull_meV_per_atom": 57, "magnetic_order": "ferromagnetic"}, "notes_on_the_results": {"notes": ["None of the figures below is given as a value, since it is an oxide or a halide that comes out as a metal, which is often false and then spoils the anisotropy.", "Spin–orbit coupling is added to the collinear state by second variation. In r²SCAN the spin moments within atomic spheres are Ir 0.77, O 0.15 μB. The net spin moment gives μ₀M = 0.19 T.", "Orbital moments within atomic spheres, in second variation, with the spins along a, and positive where parallel to the atom's spin: Ir 0.176; O 0.019 μB.", "The remaining notes are on the crystal's structure and ground state.", "The Ir ions lie on a symmetry axis and, by a rough count from the net moment, may have their d level partly filled. Uniform strains that split it led to no clearly lower state, but no run started from a Jahn–Teller distortion that alternates from ion to ion. So r²SCAN could have missed a gap that needs such a distortion, or an order of the orbitals or charges.", "By the formula's charges, its Ir has four 5d electrons, and in an octahedron spin–orbit coupling usually leaves such an ion with no moment (J = 0). So the real crystal may well have no moments on Ir, and no order of them. In our tests K₂OsBr₆ and Ba₂YIrO₆ kept their moments even with the coupling, though both are really non-magnetic (Warzanowski et al., doi:10.1103/PhysRevB.108.125120, 2023; and Hammerath et al., arXiv:1707.06027, 2017)."]}, "run_times": {"this_property": ["r²SCAN single point with force-theorem magnetic anisotropy (10 atoms, 7×7×7 k-mesh, spin-polarised): 43 s on 4 vCPUs (Intel Xeon)."]}}